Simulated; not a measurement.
{"formula": "BiInS", "space_group": "Pnma", "property": "spin–orbit splittings at the band edges", "method": {"name": "r²SCAN with spin–orbit coupling", "program": "dft", "known_error": "In our tests on 11 semiconductors with no atom heavier than tellurium, r²SCAN's split-off energies were typically 5% under the measured ones (in Carrier and Wei, arXiv:cond-mat/0403409), while its gaps are usually too narrow, and its spin splittings have had only one test against measurement (Sakano et al., arXiv:1205.3005)."}, "notes": ["The bands, and so the gap, were made self-consistent with spin–orbit coupling, with no atom moved.", "The crystal has an inversion, which with time reversal keeps every level twofold, so no band's spins are split.", "Coordinates of k are in the reciprocal axes of the conventional cell.", "The remaining notes are on the crystal's structure and ground state.", "The ground state's two gaps alone don't show whether spin–orbit coupling has inverted the bands.", "Without spin–orbit coupling, the gap in r²SCAN+rVV10 of a compound of Pb, Bi or Po can be far wider than the real one, as it is in PbTe and Bi₂Te₃.", "With spin–orbit coupling a gap in r²SCAN+rVV10 is usually too narrow, unless the bands are inverted, so it needn't be nearer the real one than the gap without."], "caution": "Some of these results are doubtful; see the notes after them.", "structure": {"cell": {"a": 17.024, "b": 4.121, "c": 4.923}, "sites": [["Bi", "4c", 0.0358, 0.25, 0.1834], ["In", "4c", 0.1755, 0.25, 0.856], ["S", "4c", 0.314, 0.25, 0.043]], "relaxed_in": "r²SCAN+rVV10", "starting_structure": "a guess, made by putting other elements into another crystal's structure, and relaxing or resizing it with learned potentials"}, "values": {"r²SCAN_gap_without_the_coupling_eV": 0.87, "r²SCAN_gap_with_the_coupling_eV": 0.48, "valence_top_at": "near k = (0, 0, 0.4)", "conduction_bottom_at": "near k = (0, 0, 0.19)", "valence_spin_splitting_meV": 0, "valence_spin_splitting_coefficient_α_eV_Å": 0, "conduction_spin_splitting_meV": 0, "conduction_spin_splitting_coefficient_α_eV_Å": 0}, "ground_state": {"method": "r²SCAN+rVV10", "program": "dft", "energy_above_hull_meV_per_atom": 0, "magnetic_order": "none"}, "notes_on_the_results": {"notes": ["In so narrow a gap the coupling may have inverted the bands, which this calculation doesn't check.", "Without the coupling, neither edge is a threefold level that lies clear of the other bands, so no split-off energy is given.", "The remaining notes are on the crystal's structure and ground state.", "Learned potentials relaxed some other structures of this formula and put them higher, and DFT didn't calculate them, so one may still be lower."]}, "run_times": {"this_property": ["r²SCAN single point, 2 runs (12 atoms): 10 s (24 k-points) and 22 s (120 k-points) on 4 vCPUs (AMD EPYC).", "r²SCAN single point with band energies (12 atoms, 64 k-points, bands at 81 k-points): 19 s on 16 vCPUs (AMD EPYC).", "r²SCAN single point with band energies, 2 runs (12 atoms, 64 k-points): 14 s (bands at 7 k-points) and 17 s (bands at 18 k-points) on 4 vCPUs (AMD EPYC).", "r²SCAN+SOC single point with band energies (12 atoms, 40 k-points, with a search for the band edges over many further k-points): 14 s on 16 vCPUs (AMD EPYC).", "Together these used 13 vCPU-minutes."]}}